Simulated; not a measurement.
{"material": "amorphous SiO₂/largely crystalline HfO₂ with an oxide layer of 75% Te and 25% Ga", "family": "dipole layers between amorphous silica and largely crystalline hafnia", "design": {"dopant": "Ga", "codopant": "Te", "share": 75}, "added_cations_1e14_per_cm2": {"Ga": 1.81, "Te": 5.44}, "method": "Learned potentials made this structure. NEP89 quenched the two films, and PET-MAD relaxed them, and then, with every mass set to 25 u, melted the middle of the stack at 5000 K, held it at 3200 K for 4.5 ps, cooled it to 1400 K in 9 ps and then to 100 K, and relaxed it. r²SCAN at 500 eV (PAW, Γ point, dipole correction) then relaxed it for up to 12 steps, towards 0.12 eV/Å. Atoms tagged 0 stayed where the potentials put them, and those tagged 2 moved as one body. The undoped stacks' and crystalline oxides' values were calculated beforehand in the DFT code, with the same PAW files. A threshold shift is the vacuum step of a blank, which is the same stack with a layer of HfO₂, less this stack's.", "check_against_measurements": "This method missed its check: for six elements, differences between mean shifts were 0.32 V off, where 0.25 was allowed and predicting no change gives 0.44. That supports a large change's direction, and not its size. The other quantities are unchecked. No measured shift was compared for Ga. No measured shift was compared for Te.", "limits": "There is no silicon channel, gate metal or fixed charge, and the layer was put at the interface by hand. The potentials have no explicit long-range electrostatics. PET-MAD's energies favour large dipoles more than r²SCAN's do, so it probably exaggerates differences between layers. The slab's free faces can set its gap. The melt's height is fixed by an assumed volume for each oxide, which the added thickness mostly repeats.", "note": "This is one small glass. Its step scatters from glass to glass by 0.6 to 1.2 V, depending on the layer, so only the mean of many is a prediction. A state's shares are as the DFT code divides it among the atoms, and another division would give other shares.", "zero_of_the_shifts": "The blank only adds HfO₂ to HfO₂, which should shift nothing, yet its vacuum step lies 0.26 ± 0.05 V from that of the stack with no layer, for an unknown cause. So the zero of these shifts is unsure by about that much, and those from the blank were mostly more negative than the measured ones.", "threshold_shift_of_all_cells_V": {"mean": -0.64, "standard_error": 0.068, "cells": 127, "mean_from_the_stack_with_no_layer": -0.374}, "r2SCAN": {"vacuum_step_hafnia_less_silica_eV": -1.751, "slab_gap_eV": 3.251, "highest_filled_state_shares": {"Si": 0.01, "O": 0.9, "Hf": 0.01, "Te": 0.07, "Ga": 0.0}, "lowest_empty_state_shares": {"Si": 0.0, "O": 0.42, "Hf": 0.04, "Te": 0.52, "Ga": 0.02}, "threshold_shift_V": 0.789, "largest_force_left_eV_per_angstrom": 0.074, "dopants": {"Ga": {"effective_coordination_number": 4.33, "oxygen_bond_angstrom": 1.892, "share_of_its_oxygens_on_Si": 0.11, "share_of_its_oxygens_on_Hf": 0.67}, "Te": {"effective_coordination_number": 3.24, "oxygen_bond_angstrom": 1.932, "share_of_its_oxygens_on_Si": 0.0, "share_of_its_oxygens_on_Hf": 0.79}}, "Si_O_Si_bridges": 44, "oxygens_on_one_Si": 8, "O_O_bonds": 0}, "structure_from_the_learned_potentials": {"cell_angstrom": [10.5, 10.5, 30.0], "elements": "Si O Si O O Si Si O Si O O O O Si O Si O O O O Si O Si O O Si Si Si O O O O Si O O Si O O O Si O O O Si O Si O O O O O O O Si Si O O O O O O O Si Si Si O Si O O Si O O Hf Hf Hf Hf Hf O O O Hf Hf O Hf Hf O O O O O O Hf O O O O O O Hf Hf O Hf O O O O O O Hf O O O Hf O Hf O Hf Hf O O O O O Hf O Hf O O O O O Hf Hf O Hf Hf O O O O O O O O O Te O O O Te Te Te O O O Te O O O O O O Ga O Ga Te O", "tags": "11110010100100000000010111100001010100101010001010110011000111111111001122212222211122112112121211111212111212122212112122121212122112212111212211111111111111111111111", "positions_angstrom": [[7.028, 4.783, 9.358], [4.69, 6.0, 11.773], [2.553, 8.282, 13.319], [3.717, 5.129, 16.989], [0.617, 8.298, 5.952], [5.634, 7.336, 8.633], [4.259, 4.799, 10.796], [6.863, 6.361, 9.082], [0.233, 7.526, 11.393], [8.092, 10.269, 8.028], [0.619, 5.64, 6.088], [4.867, 7.823, 9.918], [3.835, 1.949, 5.462], [0.667, 4.243, 6.918], [4.625, 6.351, 7.807], [8.202, 0.136, 6.434], [4.425, 3.103, 7.703], [7.179, 9.641, 5.622], [0.771, 4.534, 8.516], [8.822, 2.155, 8.663], [4.677, 1.736, 8.542], [5.58, 4.262, 9.96], [8.435, 2.931, 7.296], [2.776, 9.305, 9.703], [4.228, 8.931, 16.265], [4.058, 8.999, 10.65], [2.344, 1.574, 10.691], [1.352, 7.004, 6.548], [7.817, 1.752, 6.311], [5.42, 7.312, 5.46], [9.778, 3.491, 6.596], [1.119, 7.847, 12.714], [3.579, 0.453, 6.105], [0.133, 4.244, 15.638], [2.006, 3.444, 6.485], [3.199, 0.605, 13.425], [9.753, 10.49, 5.954], [1.272, 7.04, 8.182], [5.207, 10.101, 10.905], [5.799, 8.831, 6.027], [2.888, 0.56, 11.837], [2.869, 7.014, 6.0], [2.448, 9.775, 14.022], [7.788, 0.97, 9.077], [6.238, 1.427, 8.866], [0.658, 9.84, 6.45], [8.135, 4.748, 10.616], [2.009, 0.063, 5.895], [0.892, 6.259, 10.626], [0.725, 9.852, 8.059], [7.954, 0.57, 10.642], [8.247, 10.3, 13.136], [3.978, 0.544, 7.683], [3.627, 3.347, 6.308], [2.414, 3.344, 12.733], [1.134, 0.82, 9.966], [5.976, 8.555, 7.62], [4.214, 4.76, 5.709], [7.401, 4.099, 7.819], [1.556, 2.771, 11.472], [7.231, 5.864, 12.922], [3.647, 1.936, 9.806], [8.533, 5.589, 12.014], [1.565, 5.764, 9.26], [0.231, 4.989, 14.162], [3.564, 8.428, 12.07], [1.225, 9.759, 9.555], [4.911, 4.692, 14.545], [4.566, 9.791, 5.544], [4.319, 6.324, 6.204], [2.643, 2.111, 13.827], [3.037, 5.212, 9.757], [6.871, 4.441, 23.008], [9.458, 2.688, 24.106], [4.208, 9.69, 24.099], [5.446, 6.351, 13.519], [9.461, 9.688, 24.104], [8.312, 0.942, 24.532], [5.462, 6.189, 22.523], [2.74, 6.19, 22.719], [1.624, 4.441, 23.01], [5.421, 6.12, 20.332], [4.098, 2.862, 18.404], [6.274, 0.021, 12.501], [9.458, 6.187, 24.106], [5.502, 4.444, 24.483], [1.111, 7.83, 20.605], [1.511, 4.441, 20.86], [0.252, 7.943, 24.472], [8.756, 6.491, 19.814], [8.788, 3.368, 17.337], [1.625, 7.941, 23.002], [6.724, 4.477, 20.866], [8.31, 4.441, 24.534], [3.874, 9.12, 19.368], [0.251, 4.436, 24.48], [9.501, 4.169, 20.117], [2.123, 7.342, 16.996], [2.301, 8.076, 18.899], [5.506, 2.724, 20.378], [3.332, 7.164, 14.246], [6.874, 7.936, 23.004], [4.049, 1.092, 20.265], [2.738, 2.693, 22.722], [6.535, 0.994, 20.95], [1.683, 2.557, 18.906], [6.067, 0.071, 18.36], [0.213, 2.683, 22.524], [2.893, 4.518, 19.049], [7.992, 6.187, 22.712], [5.958, 8.58, 13.681], [5.459, 2.699, 22.523], [6.875, 0.941, 23.004], [2.737, 9.692, 22.711], [0.04, 9.995, 20.358], [5.501, 0.942, 24.471], [0.257, 2.588, 20.434], [5.567, 9.86, 20.175], [8.312, 7.934, 24.532], [1.398, 0.962, 21.004], [7.987, 2.693, 22.718], [3.061, 7.945, 24.529], [10.313, 7.949, 17.882], [4.208, 2.692, 24.109], [6.25, 7.98, 20.714], [1.622, 0.941, 23.005], [1.07, 5.554, 18.613], [3.061, 0.939, 24.53], [9.568, 1.161, 19.921], [0.21, 9.692, 22.519], [5.502, 7.941, 24.475], [0.246, 6.197, 16.756], [7.949, 4.578, 18.796], [3.061, 4.444, 24.54], [4.21, 6.191, 24.108], [0.121, 5.92, 20.414], [5.46, 9.687, 22.516], [1.445, 10.015, 18.876], [6.377, 5.833, 18.656], [6.021, 2.772, 16.296], [0.217, 6.186, 22.525], [4.209, 4.328, 20.525], [0.252, 0.936, 24.478], [7.984, 9.688, 22.722], [9.206, 2.283, 14.329], [4.352, 3.534, 15.939], [3.543, 6.472, 19.441], [8.835, 5.969, 17.365], [1.663, 4.538, 13.49], [8.753, 1.513, 12.482], [3.001, 1.087, 18.666], [8.481, 7.818, 18.439], [6.852, 2.833, 18.91], [5.68, 6.934, 15.696], [6.92, 1.965, 12.622], [9.654, 2.157, 16.192], [9.62, 4.785, 12.968], [8.854, 9.079, 19.83], [0.25, 8.849, 10.461], [9.221, 7.042, 11.696], [8.234, 0.905, 16.576], [4.779, 0.542, 13.736], [6.834, 1.556, 17.567], [3.786, 3.718, 11.951], [3.694, 6.996, 16.103], [5.975, 8.839, 15.624], [0.273, 6.493, 14.787]]}, "structure_after_r2SCAN": {"cell_angstrom": [10.5, 10.5, 30.0], "elements": "Si O Si O O Si Si O Si O O O O Si O Si O O O O Si O Si O O Si Si Si O O O O Si O O Si O O O Si O O O Si O Si O O O O O O O Si Si O O O O O O O Si Si Si O Si O O Si O O Hf Hf Hf Hf Hf O O O Hf Hf O Hf Hf O O O O O O Hf O O O O O O Hf Hf O Hf O O O O O O Hf O O O Hf O Hf O Hf Hf O O O O O Hf O Hf O O O O O Hf Hf O Hf Hf O O O O O O O O O Te O O O Te Te Te O O O Te O O O O O O Ga O Ga Te O", "tags": "11110010100100000000010111100001010100101010001010110011000111111111001122212222211122112112121211111212111212122212112122121212122112212111212211111111111111111111111", "positions_angstrom": [[7.027, 4.78, 9.333], [4.657, 6.05, 11.644], [2.576, 8.413, 13.233], [3.626, 5.413, 16.751], [0.617, 8.298, 5.952], [5.634, 7.336, 8.633], [4.256, 4.802, 10.725], [6.863, 6.361, 9.082], [0.245, 7.58, 11.342], [8.092, 10.269, 8.028], [0.619, 5.64, 6.088], [4.896, 7.897, 9.899], [3.835, 1.949, 5.462], [0.667, 4.243, 6.918], [4.625, 6.351, 7.807], [8.202, 0.136, 6.434], [4.425, 3.103, 7.703], [7.179, 9.641, 5.622], [0.771, 4.534, 8.516], [8.822, 2.155, 8.663], [4.677, 1.736, 8.542], [5.587, 4.248, 9.929], [8.435, 2.931, 7.296], [2.75, 9.328, 9.699], [4.296, 9.066, 16.105], [4.077, 9.082, 10.592], [2.315, 1.624, 10.647], [1.352, 7.004, 6.548], [7.817, 1.752, 6.311], [5.42, 7.312, 5.46], [9.778, 3.491, 6.596], [1.14, 8.037, 12.615], [3.579, 0.453, 6.105], [0.179, 4.468, 15.563], [2.006, 3.444, 6.485], [3.251, 0.7, 13.356], [9.753, 10.49, 5.954], [1.272, 7.04, 8.182], [5.177, 10.231, 10.817], [5.799, 8.831, 6.027], [2.844, 0.614, 11.798], [2.869, 7.014, 6.0], [2.511, 9.88, 13.991], [7.788, 0.97, 9.077], [6.238, 1.427, 8.866], [0.658, 9.84, 6.45], [8.154, 4.748, 10.559], [2.009, 0.063, 5.895], [0.957, 6.308, 10.632], [0.725, 9.852, 8.059], [7.898, 0.56, 10.644], [8.287, 10.436, 13.179], [3.978, 0.544, 7.683], [3.627, 3.347, 6.308], [2.408, 3.41, 12.659], [1.104, 0.858, 9.945], [5.976, 8.555, 7.62], [4.214, 4.76, 5.709], [7.401, 4.099, 7.819], [1.54, 2.838, 11.413], [7.218, 5.955, 12.795], [3.631, 1.965, 9.784], [8.529, 5.616, 11.93], [1.566, 5.77, 9.248], [0.21, 5.072, 14.024], [3.638, 8.514, 12.03], [1.206, 9.795, 9.549], [4.881, 4.867, 14.373], [4.566, 9.791, 5.544], [4.319, 6.324, 6.204], [2.659, 2.193, 13.77], [3.034, 5.184, 9.69], [6.693, 4.851, 22.648], [9.28, 3.097, 23.746], [4.03, 10.1, 23.739], [5.44, 6.509, 13.341], [9.282, 10.097, 23.744], [8.133, 1.351, 24.172], [5.284, 6.598, 22.163], [2.562, 6.6, 22.358], [1.446, 4.85, 22.65], [5.274, 6.521, 19.98], [4.017, 3.237, 18.147], [6.365, 0.177, 12.327], [9.279, 6.596, 23.745], [5.324, 4.853, 24.122], [0.958, 8.246, 20.239], [1.351, 4.832, 20.519], [0.073, 8.352, 24.112], [8.594, 6.901, 19.506], [8.645, 3.701, 17.03], [1.446, 8.351, 22.642], [6.565, 4.877, 20.506], [8.132, 4.85, 24.174], [3.712, 9.53, 19.001], [0.073, 4.846, 24.12], [9.355, 4.576, 19.785], [2.019, 7.669, 16.663], [2.165, 8.447, 18.537], [5.335, 3.114, 20.015], [3.317, 7.255, 14.123], [6.695, 8.345, 22.644], [3.858, 1.448, 19.94], [2.559, 3.102, 22.362], [6.358, 1.397, 20.595], [1.586, 2.936, 18.566], [5.948, 0.41, 18.054], [0.035, 3.092, 22.164], [2.767, 4.884, 18.739], [7.814, 6.596, 22.352], [6.001, 8.724, 13.478], [5.28, 3.108, 22.163], [6.696, 1.35, 22.644], [2.559, 10.101, 22.351], [-0.101, 10.398, 19.984], [5.322, 1.352, 24.111], [0.116, 2.996, 20.068], [5.406, 10.244, 19.846], [8.133, 8.343, 24.172], [1.218, 1.364, 20.653], [7.808, 3.102, 22.357], [2.883, 8.354, 24.169], [10.213, 8.326, 17.584], [4.03, 3.102, 23.748], [6.099, 8.374, 20.375], [1.444, 1.35, 22.644], [0.949, 5.923, 18.303], [2.883, 1.349, 24.17], [9.472, 1.57, 19.448], [0.032, 10.101, 22.158], [5.324, 8.351, 24.115], [0.152, 6.536, 16.458], [7.802, 4.96, 18.468], [2.882, 4.854, 24.179], [4.031, 6.601, 23.748], [-0.032, 6.323, 20.068], [5.282, 10.096, 22.156], [1.331, 10.449, 18.51], [6.231, 6.215, 18.308], [5.941, 2.982, 16.022], [0.038, 6.596, 22.165], [4.056, 4.749, 20.219], [0.073, 1.345, 24.118], [7.806, 10.098, 22.362], [9.412, 2.401, 14.27], [4.278, 3.76, 15.749], [3.406, 6.877, 19.089], [8.737, 6.34, 17.068], [1.657, 4.617, 13.394], [8.852, 1.615, 12.519], [2.862, 1.418, 18.32], [8.371, 8.209, 18.122], [6.737, 3.204, 18.604], [5.731, 7.102, 15.49], [7.044, 2.131, 12.584], [9.657, 2.401, 16.169], [9.586, 4.766, 12.87], [8.7, 9.488, 19.494], [0.187, 8.883, 10.395], [9.248, 7.057, 11.638], [8.238, 1.152, 16.461], [4.842, 0.665, 13.593], [6.784, 1.867, 17.319], [3.797, 3.744, 11.901], [3.682, 7.199, 15.95], [6.019, 8.98, 15.407], [0.153, 6.628, 14.483]]}, "run_times": ["melt and quench of 2 cells with the learned potential PET-MAD, 64 runs (167 atoms): 2,304 to 5,700 s each on 4 vCPUs (AMD EPYC, Intel Xeon).", "r²SCAN relaxation, 128 runs (167 atoms): 124 to 1,288 s each on 16 vCPUs (AMD EPYC, Intel Xeon).", "HSE06 single point, 3 runs (167 atoms): 437 to 602 s each on 16 vCPUs (AMD EPYC)."]}